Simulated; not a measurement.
{"formula": "SrLaAgTe3", "space_group": "Cmcm", "property": "Raman spectrum", "method": {"name": "harmonic modes at Γ, from force constants by displacements in r²SCAN+rVV10, and Born charges and Raman tensors by perturbation theory in r²SCAN, with Placzek's formula for a powder's areas at 532 nm and 300 K, off resonance", "program": "The DFT code, with our own scripts for the modes, their symmetries and their areas", "known_error": "In our tests on 40 insulators, half of 110 measured Raman lines were met within 1.4%, and nine in ten within 7%; the line of largest area was the one that is measured strongest in 8 of 10 crystals (whose spectra we took from memory), and no efficiency was set against a measured one."}, "notes": ["Strongest means of largest area. Widths aren't calculated, and a narrow line may stand taller.", "Only a few kinds of bond are examined in naming a mode's motion, so it may also stretch others.", "Wavevectors q are in the reciprocal axes of the conventional cell. After ≡ comes the shortest equivalent one.", "The values leave out spin–orbit coupling.", "The remaining notes are on the crystal's structure and ground state.", "r²SCAN+rVV10 puts Cu's and Ag's filled d levels too high, so such a compound's gap is typically 0.6 to 1.1 eV too narrow, and can close.", "With spin–orbit coupling a gap in r²SCAN+rVV10 is usually too narrow, so it needn't be nearer the real one than the gap without."], "caution": "Some of these results are doubtful; see the notes after them.", "structure": {"cell": {"a": 4.508, "b": 14.776, "c": 11.766}, "sites": [["Ag", "4c", 0, 0.4744, 0.25], ["Sr", "4c", 0, 0.7579, 0.25], ["La", "4a", 0, 0, 0], ["Te", "4c", 0, 0.0909, 0.25], ["Te", "8f", 0, 0.3536, 0.0668]], "relaxed_in": "r²SCAN+rVV10", "starting_structure": "a calculated one from the Alexandria database"}, "values": {"lines_allowed_by_symmetry": 15, "strongest_line_cm-1": 133, "strongest_line_percent_of_area": 33, "strongest_line_efficiency_1e-9_per_cm_per_sr": 1100, "total_efficiency_1e-9_per_cm_per_sr": 3300, "lines": [{"frequency_cm-1": 43, "symmetry": "B1g", "area_percent_of_strongest": null, "kinetic_energy_and_motion": "Ag 54%, Te 36%"}, {"frequency_cm-1": 47, "symmetry": "B3g", "area_percent_of_strongest": null, "kinetic_energy_and_motion": "Te 50%, Sr 25%, Ag 25%"}, {"frequency_cm-1": 50, "symmetry": "Ag", "area_percent_of_strongest": 54, "kinetic_energy_and_motion": "Te 45%, Ag 44%"}, {"frequency_cm-1": 69, "symmetry": "B3g", "area_percent_of_strongest": 5, "kinetic_energy_and_motion": "Sr 40%, Ag 40%, Te 20%"}, {"frequency_cm-1": 75, "symmetry": "B1g", "area_percent_of_strongest": 8, "kinetic_energy_and_motion": "Te 44%, Sr 39%, Ag 17%"}, {"frequency_cm-1": 83, "symmetry": "Ag", "area_percent_of_strongest": "<1", "kinetic_energy_and_motion": "Sr 60%, Te 31%"}, {"frequency_cm-1": 92, "symmetry": "B2g", "area_percent_of_strongest": 30, "kinetic_energy_and_motion": "Te 100%"}, {"frequency_cm-1": 105, "symmetry": "B3g", "area_percent_of_strongest": "<1", "kinetic_energy_and_motion": "Te 88%"}, {"frequency_cm-1": 106, "symmetry": "B1g", "area_percent_of_strongest": 2, "kinetic_energy_and_motion": "Te 60%, Sr 29%"}, {"frequency_cm-1": 115, "symmetry": "Ag", "area_percent_of_strongest": 32, "kinetic_energy_and_motion": "Te 79%, Sr 21%"}, {"frequency_cm-1": 120, "symmetry": "B1g", "area_percent_of_strongest": 8, "kinetic_energy_and_motion": "Te 60%, Sr 21%, Ag 19%; stretches Ag–Te"}, {"frequency_cm-1": 123, "symmetry": "Ag", "area_percent_of_strongest": 47, "kinetic_energy_and_motion": "Te 81%"}, {"frequency_cm-1": 125, "symmetry": "B3g", "area_percent_of_strongest": "<1", "kinetic_energy_and_motion": "Te 82%, Sr 18%"}, {"frequency_cm-1": 133, "symmetry": "Ag", "area_percent_of_strongest": 100, "kinetic_energy_and_motion": "Te 63%, Ag 37%; stretches Ag–Te"}, {"frequency_cm-1": 133, "symmetry": "B3g", "area_percent_of_strongest": 19, "kinetic_energy_and_motion": "Te 60%, Ag 35%; stretches Ag–Te"}], "optical_modes_by_where_symmetry_allows_them": {"Raman": "5Ag + 4B1g + B2g + 5B3g", "infrared": "6B1u + 6B2u + 4B3u", "neither Raman nor infrared": "2Au"}, "mean_electronic_permittivity": 7.68}, "ground_state": {"method": "r²SCAN+rVV10", "program": "dft", "energy_above_hull_meV_per_atom": 15, "magnetic_order": "none"}, "notes_on_the_results": {"notes": ["Its lines under 50 cm⁻¹ aren't counted among the strongest, in the shares or in the efficiencies. They lie close to the laser's own line, and their areas go nearly as the inverse square of an unsure frequency. As calculated, and in percent of the strongest line above 50 cm⁻¹, those areas are 36 at 43 and 48 at 47 cm⁻¹.", "In the vibration at 133 cm⁻¹, with the largest move of an atom taken as 0.1 Å, the first-order changes of length include −0.06 to +0.15 Å for Ag–Te (2.80 to 2.84 Å long, and changing most at 2.80) and 0.00 to +0.03 Å for La–Te (3.22 to 3.23 Å long).", "For the three strongest lines above 50 cm⁻¹, the sites with at least 15% of the kinetic energy are: Te2 (63%) and Ag (37%) in the Ag line at 133 cm⁻¹; Ag (44%), Te1 (23%) and Te2 (22%) in the Ag line at 50 cm⁻¹; Te1 (70%) in the Ag line at 123 cm⁻¹. An element's sites are numbered in the structure's order.", "With a least direct gap of only 1.56 eV in r²SCAN+rVV10, the Raman strengths are rough, and in our test a gap of 1.2 eV gave ZnO the wrong strongest line. They grow fast as a gap narrows, so any error in the gap shows in them, and a laser of 2.33 eV that is near the real gap, or above it, gives other strengths, by resonance.", "Its harmonic spectrum, by frozen waves, has a mode of 15i cm⁻¹ at the zone-boundary point q = (1, 0, 0) ≡ (0, 1, 0), so the crystal may distort at 0 K, and all of this is for the undistorted structure."]}, "run_times": {"this_property": ["r²SCAN+rVV10 finite-difference Γ-point phonons with their ground state (12 atoms, 48 k-points): 1.7 min on 16 vCPUs (AMD EPYC).", "r²SCAN DFPT permittivity and Born charges with their ground state (12 atoms, 48 k-points, further k-points of its own for the field's response): 70 s on 16 vCPUs (AMD EPYC).", "r²SCAN DFPT Raman tensors and χ⁽²⁾ with their ground state (12 atoms, 50 k-points, 256-point k-mesh for the density and further k-points of its own for the field's response): 13 min on 16 vCPUs (Intel Xeon).", "Together these used 4.2 vCPU-hours."]}}